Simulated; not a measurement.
{"property": "capture of carriers at a defect's level", "host": "Hf₀.₅Zr₀.₅O₂ in hafnia's polar orthorhombic form, with Hf and Zr in alternate (001) planes", "formula": "HfZrO4", "space_group": "Pc", "defect": "F on a site of O next to an interstitial H", "symbol": "F_O–H_i", "level": "(+1/0)", "lies_on": "site 1 of O's 4 kinds (1 Hf and 2 Zr at a mean 2.11 Å in the crystal)", "method": "Every value is calculated by DFT, and not measured, in our plane-wave PAW DFT code. Each is under its method's name: the screened hybrid HSE06; DD-r²SCAN, which is r²SCAN with a share of 1/ε∞ = 0.205 of unscreened exact exchange; the middle-range hybrid HISS; or plain r²SCAN, whose gap is too narrow. The cell has 144 sites, on r²SCAN's lattice, with one mean-value k-point and smooth cutoffs centred on 510 eV (HSE06 and HISS) and 570 eV (DD-r²SCAN and r²SCAN). Each charge's start came from a search of many sites, shapes and spins in r²SCAN and HSE06, on an earlier build. HSE06 relaxed those starts. To find two states that a downhill path joins, one charge's structure is then given the other charge and relaxed. Each method relaxed both states at those spins, and followed each along the line through the minima, with closed shells kept unpolarised. Lower electronic states were searched for at both minima's structures, and not at the other points. The points take a looser SCF tolerance than the default, which moved a test's energy by under 0.2 meV. Where the carrier leaves its orbital on the defect, the difference of the two curves is extended as a straight line. Levels have Kumagai and Oba's correction (Phys. Rev. B 89, 195205), and count from that method's own band edges. The ions beyond the cell are added, as a second vibration that a point charge displaces, to the relaxation energies, Huang–Rhys factors, light, barriers and cross-sections. Cross-sections follow Alkauskas, Yan and Van de Walle (Phys. Rev. B 90, 075202), on each method's anharmonic curves. All take HSE06's electron–phonon coupling with the bands within 26 meV of the edge, uncorrected for the cell's charge, and a point charge's Sommerfeld factor at HSE06's harmonic mean mass. That analysis is by our own code. There is no spin–orbit coupling, dispersion term, vibrational entropy or narrowing of the gap by vibrations.", "lab_check": {"result": "This kind missed most of the marks that were set before it was compared with measurements. Only its levels passed. The figures are HSE06's, mostly for Si, Ge and GaN, and no gate oxide or silicon nitride was checked.", "levels": "Passed in HSE06 and DD-r²SCAN, and missed in the other two. 55 of 57 were found, and missed by 0.13 eV on average (10% of the gap), and by up to 0.67. DD-r²SCAN's missed by 0.13, HISS's by 0.18 and r²SCAN's by 0.28. Differences within a host missed by 0.14 eV, which is 90% of their mean size, though those over 0.2 eV had the right sign in 93% of pairs. The only three in oxides (Ga₂O₃ and ZnO) were all about 0.4 eV too shallow (34 to 71% of their depth). HSE06's gaps of GaN and AlN are 8% too narrow, and the other hybrids' 5 to 16% too wide. Oxides' gaps may be further off.", "relaxation_energies": "Missed. 20 were too large by 0.17 eV on average (53% of the measured mean), as an offset and not a factor, and the other hybrids' were larger still. In GaN about 0.07 eV of that comes from how the measured ones are defined. Changes within a host were good to 28%, and those over 0.1 eV had the right sign in 96% of pairs. Ten phonon energies were 37% too low, largely as they leave out the ions beyond the cell.", "light": "Missed. All 16 energies were too low, by 0.45 eV on average (17%; DD-r²SCAN's missed by 12% and HISS's by 11%) and by up to 1.3 in ZnO, though changes over 0.2 eV within a host all had the right sign. Ten widths in GaN were within 11% on average, but their order was unreliable.", "cross_sections": "Missed badly. 30 of 44 got a value. The 16 that release under three times their relaxation energy were off by a median factor of 10, and by up to 10⁵. The other 14 were off by a median factor of about 6,000, and by up to 10¹⁰ or more, nearly all too low, as were all 7 at attractive centres.", "barriers": "Missed. The cross-sections' own had a value for only 11, which missed by 0.02 eV on average, or as much as their size. Of the 16 classical barriers on the curves, 8 were under 0.1 eV, and the rest were 0.12 to 2.3 eV. So a high barrier or a small cross-section here doesn't show that the real capture is slow."}, "known_error": "A random sample, of 69 levels of 25 defects, was repeated in HSE06 in a cell about twice as large, at one k-point. In gaps over 2 eV the levels moved by 0.3% of the gap on average, the relaxation energies by 1.5% of their mean and the barriers by 5% of theirs. In narrower gaps those were 1.3%, 7% and 27%, the last mostly in a few cases. Cross-sections typically moved under twofold, but at worst by over 10⁵ (in Ge). By the later, fuller set of those repeats, about one in nine distances between the minima, and one in seven Huang–Rhys factors, moved by 10% or more. Searching 26 crossings in all coordinates changed their barriers by about 20% of their mean, and lowered 5 by over 0.1 eV. In a small cell, VASP's HSE06 repeated 172 sums of the two relaxation energies to 0.3% of their mean in the wider gaps, and to 0.5% in the narrower. In one more it ended in another electronic state, and was 55% higher. A barrier that rests on an extended curve is rough. Searching 61 defects again, with three times the random moves, found a lower state at 7 of their 183 stable charges (4%).", "definitions": "Q is the mass-weighted distance along the straight line from the higher charge's minimum (x = 0) to the lower's (x = 1). A charge's relaxation energy is its energy at the other's structure above its own minimum. Its phonon energy is from the cell's curvature along Q about that minimum, and its Huang–Rhys factor counts the phonons in its relaxation. A barrier on the curves is the least classical energy at which the two states meet, with the carrier at its band's edge. Tunnelling or a crossing off the line can make a real activation energy far lower, and a repulsive centre's field adds to it. Marcus's is (released − λ)²/4λ, for the mean relaxation energy λ, where the two are within twofold. A capture is inverted if it releases more than the final charge's relaxation energy. Light's energies are vertical ones, between the level and that band's edge. They're given where they lie in the gap and both charges keep the carrier on the defect, and don't show that it glows. A width is at half height, for a Gaussian. It takes one vibration along the line for all those in the cell, and so is narrower than they would give wherever soft and stiff ones both take part. A cross-section is for direct capture by many phonons alone, into one final structure, and is the coefficient over √(3kT/m), with the density-of-states mass. It leaves out capture through excited or hydrogen-like states, other vibrations, Auger capture and light, so a real one can be far larger. The carrier is taken to be in its band, though many oxides trap holes by themselves. A host's atom between the sites, with an empty site beside it, has sometimes just swung aside by about 1 Å, with its bonds whole. A small v is a vacancy.", "notes_with_values_in_HSE06_unless_they_name_another_method": ["In this host HSE06 traps a hole with no defect, about 0.35 eV from its band's edge. So a defect binds one only by as much as its level is deeper than that.", "Some of these results are doubtful; see the notes after them."], "band_gap_eV": {"HSE06": 5.62, "DD-r²SCAN": 6.33, "HISS": 6.49, "r²SCAN": 4.47}, "level_above_valence_band_eV": {"HSE06": 1.92, "DD-r²SCAN": 2.33, "HISS": 2.51, "r²SCAN": 1.2}, "distance_between_the_minima_u½Å": {"HSE06": 3.34, "DD-r²SCAN": 3.49, "HISS": 3.41, "r²SCAN": 3.41}, "longest_move_of_an_atom_Å": {"HSE06": 0.53, "DD-r²SCAN": 0.55, "HISS": 0.55, "r²SCAN": 0.53}, "part_of_each_relaxation_energy_from_ions_beyond_the_cell_eV": 0.29, "states": [{"charge": 1, "net_spin_μB": 1, "structure_in_HSE06": "One H lies between the sites, with 1 F at 1.89 Å, 4 O at 2.00 to 2.32 Å and 1 Hf at 2.12 Å. One F lies on a 3-fold site of O, with 1 H at 1.89 Å, 2 Zr at 2.16 to 2.40 Å, 1 Hf at 2.21 Å and 5 O at 2.53 to 2.68 Å. Those two atoms are 1.89 Å apart.", "relaxation_is_a_rough_one_from_an_extended_curve_in": "r²SCAN", "relaxation_energy_eV": {"HSE06": 1.55, "DD-r²SCAN": 1.67, "HISS": 1.8, "r²SCAN": 1.39}, "phonon_energy_meV": {"HSE06": 32, "DD-r²SCAN": 32, "HISS": 34, "r²SCAN": 30}, "Huang_Rhys_factor": {"HSE06": 43.0, "DD-r²SCAN": 47.0, "HISS": 49.0, "r²SCAN": 40.0}}, {"charge": 0, "net_spin_μB": 0, "structure_in_HSE06": "One H lies between the sites, with 1 Hf at 1.97 Å, 1 F at 2.05 Å, 1 Zr at 2.05 Å and 3 O at 2.18 to 2.37 Å. One F lies 0.59 Å from a 3-fold site of O, with 1 H at 2.05 Å, 2 Hf at 2.14 to 2.75 Å, 2 Zr at 2.15 to 2.54 Å and 6 O at 2.48 to 2.69 Å. Those two atoms are 2.05 Å apart.", "relaxation_energy_eV": {"HSE06": 1.92, "DD-r²SCAN": 2.01, "HISS": 2.1, "r²SCAN": 1.83}, "phonon_energy_meV": {"HSE06": 41, "DD-r²SCAN": 40, "HISS": 42, "r²SCAN": 39}, "Huang_Rhys_factor": {"HSE06": 43.0, "DD-r²SCAN": 46.0, "HISS": 46.0, "r²SCAN": 43.0}}], "electron_capture": {"reaction": "F_O–H_i(+1) + e⁻ → F_O–H_i(0)", "centre": "attractive", "energy_released_eV": {"HSE06": 3.7, "DD-r²SCAN": 4.01, "HISS": 3.98, "r²SCAN": 3.26}, "Marcus's_barrier_eV": {"HSE06": 0.56, "DD-r²SCAN": 0.64, "HISS": 0.53, "r²SCAN": 0.43}, "emitted_light_eV": {"HSE06": 1.78, "DD-r²SCAN": 2.0, "HISS": 1.88, "r²SCAN": 1.44}, "its_width_at_0_K_eV": {"HSE06": 0.63, "DD-r²SCAN": 0.63, "HISS": 0.65, "r²SCAN": 0.6}, "absorbed_light_that_frees_the_carrier_eV": {"HSE06": 5.24, "DD-r²SCAN": 5.68, "HISS": 5.78}, "doubts_on_the_cross_section": "With the coupling at F_O–H_i(+1) instead, HSE06 gives 3.4e-20 cm². An attractive centre often captures much faster through its hydrogen-like states.", "direct_multiphonon_cross_section_at_300_K_cm²": {"HSE06": 3.8e-19, "DD-r²SCAN": 1.4e-20, "HISS": 1.8e-19, "r²SCAN": 2.1e-17}, "its_range_among_the_hybrids_in_decades": 1.4, "in_HSE06": {"coupling_eV_per_u½Å": 0.032, "coupling_taken_at": "F_O–H_i(0)", "Sommerfeld_factor_at_300_K": 9.2, "coefficient_at_300_K_cm³_per_s": 3.3e-12, "cross_section_cm²": {"150 K": 4.6e-20, "450 K": 3e-18}, "its_activation_energy_near_300_K_eV": 0.12}}, "hole_capture": {"reaction": "F_O–H_i(0) + h⁺ → F_O–H_i(+1)", "centre": "neutral", "energy_released_eV": {"HSE06": 1.92, "DD-r²SCAN": 2.33, "HISS": 2.51, "r²SCAN": 1.2}, "barrier_rests_on_an_extended_curve_in": "r²SCAN", "barrier_on_the_curves_eV": {"HSE06": 0.04, "r²SCAN": 0.01}, "Marcus's_barrier_eV": {"HSE06": 0.01, "DD-r²SCAN": 0.03, "HISS": 0.04, "r²SCAN": 0.03}, "emitted_light_eV": {"HSE06": 0.38, "DD-r²SCAN": 0.65, "HISS": 0.72}, "absorbed_light_that_frees_the_carrier_eV": {"HSE06": 3.84, "DD-r²SCAN": 4.33, "HISS": 4.61, "r²SCAN": 3.03}, "doubts_on_the_cross_section": "With the coupling at F_O–H_i(0) instead, HSE06 gives 4e-16 cm².", "direct_multiphonon_cross_section_at_300_K_cm²": {"HSE06": 4.6e-15, "DD-r²SCAN": 7.5e-16, "HISS": 6.3e-16, "r²SCAN": 9.5e-15}, "its_range_among_the_hybrids_in_decades": 0.9, "in_HSE06": {"coupling_eV_per_u½Å": 0.019, "coupling_taken_at": "F_O–H_i(+1)", "Sommerfeld_factor_at_300_K": 1.0, "coefficient_at_300_K_cm³_per_s": 3.4e-08, "cross_section_cm²": {"150 K": 5.6e-15, "450 K": 4.3e-15}, "its_activation_energy_near_300_K_eV": 0.0}}, "agreement_between_methods": {"the_level_lies": {"in the gap's lower half": "HSE06, DD-r²SCAN, HISS and r²SCAN"}, "the_lower_barrier_on_the_curves_is": {"the hole's": "HSE06, DD-r²SCAN, HISS and r²SCAN"}, "the_electron's_capture_is": {"inverted": "HSE06, DD-r²SCAN, HISS and r²SCAN"}, "the_hole's_capture_is": {"inverted": "HSE06, DD-r²SCAN and HISS", "not inverted": "r²SCAN"}, "range_of_λ_among_the_hybrids_as_percent_of_its_mean": 12}, "atoms_in_HSE06": {"orbital_that_takes_the_carrier": "By Löwdin's projections at x = 0.4 and one k-point, which can make like atoms differ, it has 43% on H1 (mostly s), 11% on Hf1 (mostly d), 8% on O3 (mostly p) and 6% on O2 (mostly p), and 2% on the half of the atoms that is furthest from the defect.", "bonds_and_near_distances_that_change_most_Å_from_+1_to_0": ["Zr2–H1 2.690 → 2.051", "Hf3–F1 3.019 → 2.750", "Hf1–H1 2.125 → 1.974", "Zr2–F1 2.401 → 2.539", "Zr2–O8 2.229 → 2.363", "O3–Hf4 2.219 → 2.097"], "columns": "atom | place at x = 0, in Å from the defect's middle | move to x = 1, in Å | moments at x = 0 and 1, in μB | Bader charges likewise", "nearest_atoms": ["H1 | -0.41 -0.51 0.68 | 0.52 0.06 0.06 | 0.41 0.00 | -0.04 -0.54", "F1 | 0.41 0.51 -0.68 | 0.01 0.17 -0.26 | 0.07 0.00 | -0.82 -0.83", "O1 | -1.79 -1.69 1.53 | 0.02 -0.01 -0.02 | 0.09 0.00 | -1.37 -1.38", "Hf1 | -0.15 -0.67 2.78 | 0.03 -0.01 -0.10 | 0.09 0.00 | 2.75 2.72", "Zr1 | -0.56 2.17 0.30 | 0.00 -0.06 0.02 | 0.02 0.00 | 2.75 2.75", "O2 | -1.06 1.05 2.07 | 0.00 0.03 0.04 | 0.07 0.00 | -1.36 -1.37", "Hf2 | -0.18 -0.73 -2.41 | -0.01 0.00 -0.03 | 0.01 0.00 | 2.79 2.79", "O3 | 0.93 -2.08 1.54 | 0.06 -0.17 0.04 | 0.07 0.00 | -1.38 -1.38", "O4 | -1.50 -1.63 -1.04 | -0.02 0.01 -0.03 | 0.03 0.00 | -1.39 -1.39", "Zr2 | 2.24 -0.71 0.29 | -0.13 0.02 0.07 | 0.02 0.00 | 2.74 2.67", "O5 | 1.55 0.36 1.99 | 0.12 -0.06 0.19 | 0.03 0.00 | -1.38 -1.37", "O6 | 1.11 -1.90 -1.03 | -0.04 0.01 -0.01 | 0.01 0.00 | -1.39 -1.40", "Zr3 | -0.49 -3.03 0.26 | 0.01 0.05 -0.01 | 0.03 0.00 | 2.74 2.74", "O7 | 2.97 1.00 -0.51 | -0.04 0.00 0.06 | 0.00 0.00 | -1.36 -1.37", "Hf3 | 2.46 2.02 -2.30 | -0.03 -0.02 0.03 | 0.00 0.00 | 2.79 2.79", "O8 | 3.76 -1.68 -1.02 | -0.03 -0.01 -0.01 | 0.00 0.00 | -1.38 -1.38", "Hf4 | 2.47 -3.05 2.80 | 0.01 -0.02 0.00 | 0.01 0.00 | 2.79 2.78"]}, "curves_in_HSE06": {"columns": "x | Q in u½Å | the cell's energy in eV above its own minimum, of F_O–H_i(+1) | of F_O–H_i(0). Brackets mark a point that the curve leaves out, as one charge's electrons are changing their state there or before it, and a dash one that wasn't obtained.", "points": ["-1.41 | -4.70 | 2.590 | (6.163)", "-1.01 | -3.37 | 1.380 | (4.882)", "-0.66 | -2.20 | 0.599 | 3.740", "-0.32 | -1.08 | 0.145 | 2.630", "0.00 | 0.00 | 0.000 | 1.632", "0.20 | 0.67 | 0.054 | 1.101", "0.40 | 1.33 | 0.211 | 0.655", "0.60 | 2.00 | 0.467 | 0.309", "0.80 | 2.67 | 0.818 | 0.083", "1.00 | 3.34 | 1.259 | 0.000", "1.26 | 4.22 | 1.976 | 0.175", "1.48 | 4.94 | (2.637) | 0.638", "1.69 | 5.63 | – | 1.444", "1.88 | 6.27 | – | 2.653"]}, "host_crystal": {"primitive_cell_Å": ["0.0000 5.0511 0.0000", "-0.0077 0.0000 5.0781", "5.2654 0.0000 -0.0080"], "supercell_matrix": [[-2, 1, -1], [1, -2, -1], [-1, -2, 1]], "nearest_image_Å": 12.5, "means_over_directions_in_r²SCAN": {"optical_permittivity": 4.88, "static_permittivity": 23.6, "mean_longitudinal_optical_phonon_meV": 83}, "masses_of_one_band_and_valley_in_HSE06": {"electron": {"density_of_states": 1.8, "harmonic_mean": 1.8}, "hole": {"density_of_states": 2.5, "harmonic_mean": 1.7}}}, "notes_on_the_results": {"notes_with_values_in_HSE06_unless_they_name_another_method": ["This F_O–H_i(+1) lies 0.61 eV above the lowest that was found at that charge, and so is metastable. The level between the two charges' lowest states is at 2.53 eV from the valence band's edge.", "F_O–H_i(+1) is never the lowest charge (a negative U), by at least 1.29 eV: +2 and 0 are equal at 3.82 eV from the valence band's edge."]}, "run_times": ["HSE06 relaxation and search for lower electronic states in our DFT code, 4 runs (145 atoms): 28 to 50 s each on one H100.", "HSE06 in our DFT code: both charges' relaxations, the points of both curves, and the searches for lower electronic states (145 atoms): 209 s on one H100.", "HSE06 relaxation of the perfect supercell, and band edges in the primitive cell, in our DFT code (144 atoms): 24 s on one H200.", "HSE06 electron–phonon couplings with the band edges in our DFT code (145 atoms): 159 s on one H100.", "DD-r²SCAN in our DFT code: both charges' relaxations, the points of both curves, and the searches for lower electronic states (145 atoms): 342 s on one H100.", "DD-r²SCAN relaxation of the perfect supercell, and band edges in the primitive cell, in our DFT code (144 atoms): 31 s on one H200.", "HISS in our DFT code: both charges' relaxations, the points of both curves, and the searches for lower electronic states (145 atoms): 276 s on one H100.", "HISS relaxation of the perfect supercell, and band edges in the primitive cell, in our DFT code (144 atoms): 34 s on one H200.", "r²SCAN in our DFT code: both charges' relaxations, the points of both curves, and the searches for lower electronic states (145 atoms): 1,067 s on 32 vCPUs (AMD EPYC 9755).", "r²SCAN relaxation of the perfect supercell, and band edges in the primitive cell, in our DFT code (144 atoms): 30 s on 32 vCPUs (AMD EPYC)."]}